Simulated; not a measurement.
{"formula": "Rb5AuPoO2", "space_group": "P4/mmm", "property": "relaxed structure and formation energy", "method": {"name": "r²SCAN+rVV10", "program": "our DFT code", "known_error": "On compounds with a large volume per atom in our tests, it missed measured formation enthalpies by 0.06 eV per atom and volumes by 1.7% on average."}, "notes": ["A learned potential took the relaxation's first steps, and DFT finished it. No distortion of lower symmetry was looked for, except any that an order of spins or orbitals brings, so the crystal may be unstable against one.", "The values with spin–orbit coupling rest on a further run, with no atom moved. All the others leave it out. In our tests on six compounds, our DFT code and VASP differed by 0.01 eV per atom on average in the coupling's effect on the formation energy.", "The hull is built from a list of measured and predicted phases of these elements, in the same method. Most of those were relaxed by a learned potential and then loosely by DFT, which in a few left the potential's cell as it was.", "In our tests the cohesive energies of 22 transition metals missed by 0.4 eV per atom on average, and a compound carries its elements' errors in proportion.", "Without spin–orbit coupling, which lowers free atoms of Tl, Pb, Bi and Po, the cohesive energy is too high.", "The density takes Po's mass number as 209.", "A label such as Rb1 counts that element's sites, in the structure's order.", "The formation energy is relative to bcc Rb, fcc Au, simple cubic Po and O₂ molecules.", "Our list of phases has no other structure of this formula, so none was compared.", "Nearly all the compounds of Po from which the hull is built are copies of like elements' compounds, so a missing competing phase is likelier than usual.", "Polonium has no stable isotope, so this crystal is radioactive.", "In our tests on compounds of Rh, Ir, Pd, Pt or Au with oxygen or a halogen, the gap in r²SCAN+rVV10 was typically 30 to 50% narrower than HSE06's, which may itself be too wide.", "With spin–orbit coupling a gap in r²SCAN+rVV10 is usually too narrow, so it needn't be nearer the real one than the gap without."], "values": {"formation_energy_eV_per_atom": -1.136, "energy_above_hull_meV_per_atom": 0, "cohesive_energy_eV_per_atom": 2.93, "band_gap_eV": 1.19, "gap_is_direct": false, "least_direct_gap_eV": 1.28, "density_g_per_cm3": 4.74, "volume_Å3_per_atom": 33.68, "magnetic_order": "none", "formation_energy_with_spin_orbit_eV_per_atom": -1.113, "band_gap_with_spin_orbit_eV": 1.05, "least_direct_gap_with_spin_orbit_eV": 1.23, "dimensions_of_bonding": 3, "is_polar": false, "nearest_neighbours_Å": {"Au–O": 2.0, "Rb–O": 2.74, "Rb–Po": 3.81}, "neighbours": {"Rb1": "2 O at 2.74 Å (180° apart), 8 Rb at 3.81 Å and 4 Po at 4.00 Å", "Rb2": "2 O at 2.83 Å (172° apart), 2 Au at 3.58 Å, 2 Rb at 3.81 Å and 2 Po at 3.81 Å", "Au": "2 O at 2.00 Å (180° apart)", "Po": "12 Rb (8 at 3.81 and 4 at 4.00 Å) [cuboctahedron]", "O": "1 Au at 2.00 Å and 5 Rb (1 at 2.74 and 4 at 2.83 Å) [OAuRb₅ octahedron, angles 86 to 94°]"}, "lowest_mixture_of_other_formulas": [{"formula": "Rb3AuO2", "space_group": "P2_1/c", "share_of_atoms": 0.667, "formation_energy_eV_per_atom": -1.143, "structure_is_by_analogy": true}, {"formula": "Rb2Po", "space_group": "Pnma", "share_of_atoms": 0.333, "formation_energy_eV_per_atom": -1.068, "structure_is_by_analogy": true}], "energy_above_that_mixture_meV_per_atom": -17}, "structure": {"cell": {"a": 5.653, "c": 9.487}, "sites": [["Rb", "1a", 0, 0, 0], ["Rb", "4i", 0, 0.5, 0.2688], ["Au", "1b", 0, 0, 0.5], ["Po", "1c", 0.5, 0.5, 0], ["O", "2g", 0, 0, 0.289]], "relaxed_in": "r²SCAN+rVV10", "before_relaxation": {"source": "a guess, made by putting other elements into another crystal's structure, with its cell estimated from like compounds, by learned potentials and a fit to DFT's volumes", "space_group": "P4/mmm", "cell": {"a": 5.673, "c": 9.519}, "sites": [["Rb", "1a", 0, 0, 0], ["Rb", "4i", 0, 0.5, 0.2719], ["Au", "1b", 0, 0, 0.5], ["Po", "1c", 0.5, 0.5, 0], ["O", "2g", 0, 0, 0.2875]]}}, "notes_on_the_results": {"notes": ["The relaxed crystal is itself among the listed phases, one built by analogy with a form of Rb₅AuO₂Te.", "No moments survive from a start with parallel spins.", "The band gap is indirect, from Z to X. The least direct gap lies at X."]}, "run_times": {"relaxation_and_ground_state": ["The learned potential PET-MAD, first guess at the structure, which DFT may not use (9 atoms): 11 s on 4 vCPUs (Intel Xeon).", "Our DFT code, r²SCAN+rVV10 single point, 3 runs (9 atoms): from 29 s (128 k-points) to 40 s (36 k-points, spin-polarised) on 4 vCPUs (Intel Xeon), summing to 1.8 min.", "Our DFT code, r²SCAN+rVV10 relaxation (9 atoms, 36 k-points, 6 steps): 87 s on 4 vCPUs (Intel Xeon).", "Our DFT code, r²SCAN+rVV10 single point with band energies, 2 runs (9 atoms, 36 k-points): 39 s (bands at 43 k-points) and 39 s (bands at 19 k-points) on 4 vCPUs (Intel Xeon).", "Our DFT code, r²SCAN+rVV10+SOC single point with band energies, 2 runs (9 atoms, 36 k-points): 22 s (bands at 10 k-points) and 3.6 min (with a search for the band edges over many further k-points) on 16 vCPUs.", "Together these used 82 vCPU-minutes."]}}